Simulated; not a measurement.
{"formula": "Cu2GaAlS4", "space_group": "I-4", "property": "spin–orbit splittings at the band edges", "method": {"name": "r²SCAN with spin–orbit coupling", "program": "dft", "known_error": "In our tests on 11 semiconductors with no atom heavier than tellurium, r²SCAN's split-off energies were typically 5% under the measured ones (in Carrier and Wei, arXiv:cond-mat/0403409), while its gaps are usually too narrow, and its spin splittings have had only one test against measurement (Sakano et al., arXiv:1205.3005)."}, "notes": ["The bands, and so the gap, were made self-consistent with spin–orbit coupling, with no atom moved.", "The remaining notes are on the crystal's structure and ground state.", "r²SCAN puts Cu's and Ag's filled d levels too high, so such a compound's gap is typically 0.6 to 1.1 eV too narrow, and can close."], "structure": {"cell": {"a": 5.308, "c": 10.49}, "sites": [["Cu", "2a", 0, 0, 0], ["Cu", "2c", 0, 0.5, 0.25], ["Ga", "2b", 0, 0, 0.5], ["Al", "2d", 0, 0.5, 0.75], ["S", "8g", 0.2465, 0.252, 0.626]], "relaxed_in": "r²SCAN", "starting_structure": "a calculated one from the Materials Project"}, "values": {"r²SCAN_gap_without_the_coupling_eV": 1.71, "r²SCAN_gap_with_the_coupling_eV": 1.7, "valence_top_at": "Γ", "conduction_bottom_at": "Γ", "valence_spin_splitting_meV": 0, "valence_spin_splitting_coefficient_α_eV_Å": "under 0.05", "conduction_spin_splitting_meV": 0, "conduction_spin_splitting_coefficient_α_eV_Å": "under 0.05"}, "ground_state": {"method": "r²SCAN", "program": "dft", "energy_above_hull_meV_per_atom": 1, "magnetic_order": "none"}, "notes_on_the_results": {"notes": ["Without the coupling, the valence edge at Γ has three levels within 142 meV. With it, the second pair of levels there lies 135 meV lower than the first, and the third 166 meV lower. The closest fit to one threefold level has a split-off energy of 56 meV. That doesn't count as a value, since unrelated levels can fit an energy so far under their spread by chance.", "Without the coupling, the conduction edge isn't a threefold level that lies clear of the other bands, so it gets no split-off energy.", "Spins at the valence edge: the band's two branches lie within 1 meV of each other. Near Γ they have no splitting that is linear in k, or one with a coefficient under 0.05 eV Å.", "Spins at the conduction edge: the band's two branches lie within 1 meV of each other. Near Γ they have no splitting that is linear in k, or one with a coefficient under 0.05 eV Å."]}, "run_times": {"this_property": ["r²SCAN+SOC single point with band energies (8 atoms, 75 k-points, with a search for the band edges): 33 s on 16 vCPUs (AMD EPYC)."]}}